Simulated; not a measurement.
{"step": "Ru(C2H5)Cp(CO)2* → RuCp(CO)2* + C2H5*", "covered_by": "H*, 20 in the cell, or 11.8 a nm²", "abbreviations": {"Cp": "cyclopentadienyl, C5H5"}, "face": "Ru(10-15)", "about": "Part of a network of reactions for the thermal atomic layer deposition of Ru on itself. The slab was cut from the crystal at rev-vdW-DF2's lattice (a = 2.711, c = 4.276 Å), and is 7.2 Å thick, with its lowest 50% of atoms held. It has narrow (0001) terraces, between steps of both close-packed sorts. In rev-vdW-DF2's tests of this slab with Cl, CO and an adatom, a finer k-mesh than the energies' moved an energy of adsorption by up to 0.01 eV (0.6%), a wider cell (where the site was the same) by 0.01 eV (0.6%), and more held layers by 0.13 eV (7.0%), where the percentages are of those energies' mean size.", "method": "Plane-wave PAW DFT in our DFT code. rev-vdW-DF2 made the structures and vibrations, from starts that learned potentials proposed, and r²SCAN+rVV10, optB88-vdW and RPBE are single points on those structures. optB88-vdW is close kin to rev-vdW-DF2, so their agreement shows little. RPBE has no dispersion, so it binds large fragments too weakly, to the slab and to each other. A star marks what is adsorbed. Energies are electronic, with no zero-point energy unless they say so. PET-MAD ran with D3 dispersion. The slab is Ru100, with its lowest 50 atoms held, in a cell of 1.69 nm² by 25 Å, with a dipole correction. Its k-mesh is 2×2 shifted for structures and 2×2 shifted for energies, which are extrapolated from a Gaussian smearing of 0.2 eV. Each energy had a search for lower electronic states. rev-vdW-DF2's also tested for a magnet, and the other methods have spin only where it found one. In a bond or a structure the slab's atoms are marked (s) and the layer's (l), and z is from the slab's highest atom under the layer alone. Atoms count as bonded within 1.22 times the sum of their covalent radii plus 0.1 Å, and hollows of different stacking aren't told apart. Wavenumbers are with the slab held still, so by the reduced mass the stretch of a bond to one of its atoms is too low, by up to about half where that atom is much the lighter. The layer is held still too, so the stretch of a heavy atom's bond to one of its light atoms can be several times too low. The layer's copies are spectators, and whatever the equation names is added to them. Every structure has that same count, which stay whole on the slab but are arranged anew, and its energy is taken against the layer alone, as its own search arranged it, which needn't be the lowest way. What is added can squeeze the spectators into the rest of a small cell, which can cost more than on a wide face at this coverage. Only a metal atom that is added, bare or in a complex, may bond to spectators, and not if one of its ligands is their like. Any other bond to one counts as another species, and so as another step. Whether such a layer would form, or last at a process's temperature, isn't tested here. Each reactant and product is at its lowest found, in a cell of its own with the whole layer. But Ru(C2H5)Cp(CO)2* was sought by landing the free molecule, so a lower form may lie behind a barrier. A path may pass through such a form, and the values still count from the given one.", "the_layer_alone_in_rev-vdW-DF2": {"copies_by_their_bonds": {"H to 3 Ru": 10, "H to 2 Ru": 10}}, "search": "The learned potential PET-MAD began 18 scans and 40 guesses with the bonds half made, tried tops in 80 further arrangements of the spectators, and refined the lowest. DFT tried 1 of its lowest paths, and a lower one may exist. Moves between sites, of the spectators too, are taken to be faster than the step.", "known_errors": ["Against 15 barriers of small molecules on Ru, Rh, Ir and NiAl, derived from measurements (three are those of functionals that match molecular beams, one of them RPBE), the mean absolute error was 0.41 eV (46% of the mean size) in rev-vdW-DF2, 0.50 (55%) in r²SCAN+rVV10, 0.35 (39%) in optB88-vdW and 0.16 (18%) in RPBE. On average rev-vdW-DF2 put the 7 from the gas 0.56 eV (77%) too low, the 5 splittings on the surface 0.29 eV (31%) too low and the 3 recombinations 0.28 eV (22%) too high. In rev-vdW-DF2, 29 differences between them of over 0.2 eV (0.87 on average) were 58% off, and 86% had the right sign. So rev-vdW-DF2 missed our pass mark (0.2 eV and 25%, with differences under 50% off and 85% right in sign). RPBE met it. Trends between faces are barely tested. No measured case had a halogen, a precursor or a large ligand, or was on Mo or a silicide.", "In all 26 whole reactions that were checked against tabulated enthalpies (of metal halides, carbonyls and RuO₄), all four methods put the way from the gaseous precursor to the film too far uphill, by a mean 1.6 to 1.9 eV a molecule (47% to 57% of the mean size). Their spread doesn't show this error, and how it's shared among the steps is unknown.", "That check is of clean faces. Among spectators only two values were checked, water's binding among O on Ru and CO's barrier to burning among O on Rh (with 0.44 of a layer, against the measured 0.5), and the mean absolute error was 0.18 eV (20% of the mean size) in rev-vdW-DF2, 0.33 (37%) in r²SCAN+rVV10, 0.18 (21%) in optB88-vdW and 0.27 (30%) in RPBE. These are too few for a pass.", "A lower arrangement may exist. A fragment that is no step's reactant has seldom had such a start.", "Of 161 random states and tops on covered faces, a search twice as long from another seed found one lower by over 0.1 eV for 29 (18%), by 1.12 eV at most, and only a higher one for 25. It found one for 1 of the 2 that had none.", "In 14 random cases with no spin in the narrower cells, VASP's r²SCAN+rVV10 gave the saddles' heights over their two ends within 0.008 eV of this program's on average (1.0% of their mean size), and 0.04 eV at worst."], "outcome": "The top is a saddle that was converged on DFT's forces, with a negative curvature along its mode. DFT relaxations from its two sides gave the structures before and after it. Those could stop at 0.05 eV/Å, so either may be a shelf and no true minimum.", "top_above_the_reactants_eV": {"covered": {"rev-vdW-DF2": 0.55, "r²SCAN+rVV10": 0.6, "optB88-vdW": 0.61, "RPBE": 0.59, "range": "0.06 eV, 10% of their mean size (0.06 eV without RPBE)"}}, "top_above_the_free_molecule_eV": {"covered": {"rev-vdW-DF2": -1.59, "r²SCAN+rVV10": -2.1, "optB88-vdW": -1.39, "RPBE": 1.17, "range": "3.27 eV, 209% of their mean size (0.71 eV without RPBE)", "signs": "differ, but only by RPBE's"}, "clean": {"rev-vdW-DF2": -2.42, "r²SCAN+rVV10": -2.91, "optB88-vdW": -2.31, "RPBE": 0.18}}, "rise_of_the_top_from_the_clean_face_eV": {"rev-vdW-DF2": 0.83, "r²SCAN+rVV10": 0.81, "optB88-vdW": 0.92, "RPBE": 0.99, "range": "0.18 eV, 20% of their mean size (0.11 eV without RPBE)", "signs": "agree"}, "entrance": "PET-MAD pressed the molecule through the layer onto the slab and lifted it off in several ways, and DFT relaxed only the highest point of the lowest one or two, with the height of its centre held and springs that keep its bonds from stretching far, which can raise it. A point whose layer then moved by over 0.8 Å is passed over, so the easiest way in may be lower. It lay 2.0 Å from the slab, and at -0.63 eV against the free molecule in rev-vdW-DF2. So no clear barrier over the gas was seen, but the potential may hide one further in. The layer moved by up to 0.6 Å in that relaxation, so a point further in may lie higher.", "rates": {"about": "By transition-state theory, at kT/h over the highest in free energy of the top and the two sides, with no tunnelling, diffusion or count of equivalent paths. Where two fragments meet, a constant is per site, and is to be multiplied by both coverages. The adsorbate's atoms vibrate harmonically on a rigid slab, with imaginary modes and those under 50 cm⁻¹ raised to that, which understates the entropy of what is loosely bound. They leave out the layer's own vibrations and the entropy of its arrangements. The products apart have no energy here, so no rise to them is counted.", "°C": [200, 300, 400], "forward": {"rev-vdW-DF2_zero_point_change_to_the_top_eV": -0.05, "rev-vdW-DF2_prefactor_over_the_top_at_300_°C_per_s": "2.9e+12", "log10_rate_constant_per_s": {"rev-vdW-DF2": [7.1, 8.0, 8.7], "r²SCAN+rVV10": [6.5, 7.6, 8.3], "optB88-vdW": [6.5, 7.6, 8.3], "RPBE": [6.7, 7.7, 8.4], "range": [0.6, 0.4, 0.4], "range_without_RPBE": [0.6, 0.4, 0.4]}}, "from_the_gas": {"about": "Of an ideal gas that is trapped at every collision, and then either leaves or takes this step, on 15 sites a nm². It assumes a free way to where the path begins, which may be a ready hole in the layer, so the real chance may be orders of magnitude lower.", "collisions_per_site_and_s_at_10_Pa": [5100.0, 4600.0, 4300.0], "log10_chance_per_collision_if_the_way_in_is_free": {"rev-vdW-DF2": [0.0, 0.0, 0.0], "r²SCAN+rVV10": [0.0, 0.0, 0.0], "optB88-vdW": [0.0, 0.0, 0.0], "RPBE": [-19.1, -17.0, -15.5], "range": [19.1, 17.0, 15.5], "range_without_RPBE": [0.0, 0.0, 0.0]}}}, "in_rev-vdW-DF2": {"apart": {"Ru(C2H5)Cp(CO)2*": "Ru to 3 Ru; C to 1 Ru (×3); O to 1 Ru"}, "along_the_path": {"before": {"eV_against_the_top_on_the_structures_mesh": -0.31, "parting_Ru1–C2_Å": 2.17, "bonded": "Ru to 3 Ru; C to 1 Ru (×2); H to 1 Ru; C to 2 Ru; O to 1 Ru"}, "top": {"eV_against_the_top_on_the_structures_mesh": 0.0, "parting_Ru1–C2_Å": 2.69, "bonded": "Ru to 3 Ru; C to 1 Ru (×2); C to 2 Ru; O to 1 Ru"}, "after": {"eV_against_the_top_on_the_structures_mesh": -0.85, "parting_Ru1–C2_Å": 4.11, "bonded": "Ru to 3 Ru; C to 2 Ru (×2); H to 1 Ru; C to 1 Ru; O to 1 Ru"}}, "at_the_top": {"bonds_to_the_slab_Å": {"Ru1–Ru(s)": [2.61, 2.74, 2.9], "C2–Ru(s)": [2.19], "C19–Ru(s)": [2.05, 2.12], "C21–Ru(s)": [1.99], "O22–Ru(s)": [2.12]}, "own_bonds_Å": {"C2–H3": 1.18, "C2–C5": 1.52, "Ru1–C9": 2.24, "Ru1–C11": 2.27, "C9–C11": 1.43, "Ru1–C13": 2.29, "C11–C13": 1.43, "Ru1–C15": 2.25, "C13–C15": 1.42, "Ru1–C17": 2.21, "C9–C17": 1.43, "C15–C17": 1.44, "Ru1–C19": 2.36, "C19–O20": 1.19, "Ru1–C21": 1.97, "C21–O22": 1.23}, "bader_charge_e": -0.57, "bader_charges_e": {"Ru1": 0.59, "C2": -0.23, "C5": 0.04, "C9": -0.09, "C11": -0.09, "C13": -0.08, "C15": -0.08, "C17": -0.09, "C19": 0.67, "O20": -1.1, "C21": 0.57, "O22": -1.14}, "work_function_eV": {"the_layer_alone": 5.53, "with_it": 4.55}, "wavenumbers_cm-1": "277i 49 62 81 92 120 131 153 169 182 198 203 242 269 300 323 332 340 347 353 377 423 427 499 546 566 568 596 803 805 808 818 831 853 903 911 937 991 993 1004 1046 1052 1058 1109 1152 1248 1327 1338 1349 1353 1401 1415 1418 1419 1504 1721 2031 2901 2951 2992 3011 3113 3122 3141 3157 3163", "to_the_nearest_spectators_Å": ["H6–H(l) 2.18", "C19–H(l) 2.27", "C19–H(l) 2.30"]}}, "notes": ["Ru(C2H5)Cp(CO)2* is bound differently on the clean face (Ru to 4 Ru; C to 1 Ru (×4); O to 1 Ru (×2); C to 3 Ru), so the two faces' values are of unlike states.", "In RPBE the reactant lies above the free molecule at this structure, so barriers and rates from that state mean little there."], "run_times": ["a search for a fragment's layers with the learned potential PET-MAD (140 atoms): 1,670 s on 16 vCPUs (AMD EPYC).", "anneals by molecular dynamics, and relaxations with a learned potential, and not DFT (120 atoms): 63 s on one shared H100.", "relaxations with a learned potential, and not DFT (120 atoms): 1 s on one shared H100.", "rev-vdW-DF2 relaxation of a slab in our DFT code, 4 runs (120 atoms): 158 to 213 s each on 16 vCPUs (AMD EPYC).", "rev-vdW-DF2 single point on a slab in our DFT code, with a search for lower electronic states, 4 runs (120 to 142 atoms): 68 to 921 s each on 16 vCPUs (AMD EPYC, Intel Xeon).", "a search for a fragment's poses with the learned potential PET-MAD (122 atoms): 2,779 s on 16 vCPUs (AMD EPYC).", "a search for a step's saddles with the learned potential PET-MAD, 2 runs (122 to 142 atoms): 2,915 to 4,417 s each on 16 vCPUs (AMD EPYC, Intel Xeon).", "a search for a fragment's poses among spectators with the learned potential PET-MAD (142 atoms): 1,395 s on 16 vCPUs (Intel Xeon).", "rev-vdW-DF2 search for a saddle and its ends in our DFT code, with the learned potential PET-MAD choosing the steps (142 atoms): 1,881 s on 16 vCPUs (Intel Xeon).", "r²SCAN+rVV10 single point on a slab in our DFT code, with a search for lower electronic states, 2 runs (120 to 142 atoms): 395 to 471 s each on 16 vCPUs (AMD EPYC, Intel Xeon).", "optB88-vdW single point on a slab in our DFT code, with a search for lower electronic states, 2 runs (120 to 142 atoms): 85 to 136 s each on 16 vCPUs (AMD EPYC).", "RPBE single point on a slab in our DFT code, with a search for lower electronic states, 2 runs (120 to 142 atoms): 57 to 63 s each on 16 vCPUs (AMD EPYC).", "rev-vdW-DF2 force constants of an adsorbate by finite differences in our DFT code, 4 runs (142 atoms): 2,254 to 4,098 s each on 16 vCPUs (Intel Xeon)."]}